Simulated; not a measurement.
{"formula": "Ni2ScTaO6", "space_group": "R3", "property": "magnetic ordering temperature, exchange couplings and magnons", "method": {"name": "r²SCAN+U (U = 2.4 eV on Ni) fit to collinear orders' energies, with a classical Monte Carlo", "program": "The DFT code and UppASD 6.0.2", "known_error": "On oxides and fluorides with a U it was mostly too low, and came within a quarter of the measured ordering temperature for 7 of 9 in our first test but only 1 of 11 in a second, where it gave 0.1 to 2 times the measured one, and it was far too high for a ferromagnetic iodide."}, "notes": ["The couplings are from the energies of collinear orders, with the relaxed crystal held. 17 runs were made, in cells of up to 20 atoms. The k-meshes have 48 to 98 points.", "The Curie–Weiss temperature is much rougher than an ordering temperature, and can have the wrong sign where couplings compete.", "A coupling's neighbours are the number of such pairs that an atom of its first site has, on average.", "With the same couplings, quantum spins S would have mean-field and Curie–Weiss temperatures (S + 1)/S times as large as these classical ones.", "With a U the couplings and magnons may still be too strong. Classical spins order too low, which can hide that in the temperature.", "An element's sites are numbered as they come in the structure.", "The values leave out spin–orbit coupling.", "The remaining notes are on the crystal's structure and ground state.", "In our tests on oxides of divalent Mn or Ni, the gap in r²SCAN with a U was mostly too narrow, by up to 1.8 eV.", "r²SCAN+U can choose the wrong magnetic order, or give one to a crystal that really has none."], "values": {"curie_temperature_K": 34, "mean_field_temperature_K": 52, "curie_weiss_temperature_K": -60, "model_keeps_the_order": true, "magnon_bandwidth_meV": 15, "mean_spins_with_what_they_induce_μB": {"Ni1": 2.0, "Ni2": 2.0}, "chief_couplings": [{"pair": "Ni1–Ni2", "distance_Å": 3.79, "neighbours": 3, "spins": "opposed", "J_meV": -3.46}, {"pair": "Ni1–Ni2", "distance_Å": 3.81, "neighbours": 3, "spins": "opposed", "J_meV": -1.24}, {"pair": "Ni1–Ni2", "distance_Å": 6.4, "neighbours": 3, "spins": "opposed", "J_meV": -0.07}, {"pair": "Ni1–Ni2", "distance_Å": 6.4, "neighbours": 3, "spins": "opposed", "J_meV": -0.03}, {"pair": "Ni1–Ni1", "distance_Å": 5.16, "neighbours": 6, "spins": "parallel", "J_meV": 0.02}, {"pair": "Ni1–Ni1", "distance_Å": 5.58, "neighbours": 6, "spins": "parallel", "J_meV": -0.44}, {"pair": "Ni1–Ni1", "distance_Å": 7.59, "neighbours": 6, "spins": "parallel", "J_meV": 0.01}, {"pair": "Ni2–Ni2", "distance_Å": 5.16, "neighbours": 6, "spins": "parallel", "J_meV": 0.1}, {"pair": "Ni2–Ni2", "distance_Å": 5.58, "neighbours": 6, "spins": "parallel", "J_meV": -0.03}]}, "structure": {"cell": {"a": 5.157, "c": 14.142}, "sites": [["Ni", "3a", 0, 0, 0], ["Ni", "3a", 0, 0, 0.4987], ["Sc", "3a", 0, 0, 0.7046], ["Ta", "3a", 0, 0, 0.2012], ["O", "9b", 0.0266, 0.3435, 0.2649], ["O", "9b", 0.0371, 0.6679, 0.769]], "relaxed_in": "r²SCAN+U (U = 2.4 eV on Ni)", "starting_structure": "a calculated one from the Alexandria database"}, "ground_state": {"method": "r²SCAN+U", "program": "dft", "energy_above_hull_meV_per_atom": 39, "magnetic_order": "ferrimagnetic"}, "notes_on_the_results": {"notes": ["They are fitted to E = −Σ J e·e over pairs of unit vectors, so a positive J favours parallel spins. There are 10 couplings, out to 7.6 Å, which take in those of longer bonds. Of the couplings, 1 is too small to tell from none, and taken as none. The fit has no separate term for 2 bonds within that reach, the shortest at 7.05 Å, so their couplings are either missing or taken in by others. The fit misses the energies by 0.02 meV per spin, where those energies span 14 meV per spin.", "All of one atom's couplings add up to: Ni1 +11.9, Ni2 +14.8 meV. In such a sum each counts as positive where it favours this order. In the model, parallel spins lie 14 meV per spin above this order, with the structure held.", "In the model this order is stable against every small turn, so no spiral, canting or other order lies lower.", "The magnons are from linear spin-wave theory without anisotropy, and long waves travel at 4.7 km/s in the fastest direction and 3.3 in the slowest.", "The remaining notes are on the crystal's structure and ground state.", "Its opposed Ni moments are equal, as in an antiferromagnet, and it counts as ferrimagnetic only because no symmetry relates their sites."]}, "run_times": {"this_property": ["r²SCAN+U single point, 7 runs (spin-polarised): from 11 s (10 atoms, 98 k-points) to 25 s (20 atoms, 49 k-points) on 4 vCPUs (AMD EPYC), summing to 2.1 min.", "r²SCAN+U single point, 10 runs (20 atoms, 48 k-points, spin-polarised): 13 to 22 s each on 16 vCPUs, summing to 2.7 min.", "UppASD, classical Heisenberg Monte Carlo temperature scan with the model's ground state and spin waves (2 spins and 27 couplings per cell, supercells of some thousands of spins): 22 s on 16 vCPUs (AMD EPYC).", "Together these used 57 vCPU-minutes."]}}